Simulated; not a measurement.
{"series": "Core levels after adsorption of AlMe3 on amorphous Al₂O₃", "what_changes": "how the surface is ended", "about": "These values are gathered from the members' own records, and the series may have further members that aren't given here. A pair of members is compared in the methods that have both. The methods disagree on it if two put it in opposite orders, each by more than any stated margin, and it's otherwise too close to tell if one is within that margin. Signs are counted likewise. A percentage is null where the mean size is within the margin. Agreement between methods doesn't show that they're right.", "quantities": [{"quantity": "Al 2p3/2 binding energy from the clean face's vacuum level, in eV", "methods_and_checks": ["Plane-wave PAW DFT in VASP 6.6.1, as the difference of total energies with and without a core hole, corrected on a surface for the hole's periodic images. Each functional takes the same structure, which r²SCAN+rVV10 in our DFT code relaxed, mostly from a learned potential's proposal. Each element's binding energies are tied to one measured line, so the functionals' agreement on their size shows little, and it's their changes between members that test them. The runs have a frozen core, and on our test molecules r²SCAN's 2p shifts of Al, Si, P and S were on average 6 to 7% larger than all-electron PySCF's, by up to 0.6 eV, and some metals' were off by as large a share or more. A small shift whose initial- and final-state parts nearly cancel can be off by a larger one. A member with unlike atoms of an element gives the sort that its note names. Unless the quantity names an element, that atom can be of another element from one member to the next, as the one that binds comes first. Outside metals each face has its own zero, its vacuum level, so a change of binding energy between faces includes that of their potentials, and spectra wouldn't show it as it stands. Members can differ in their site and coverage, and their own records have the known errors."], "members": [{"member": "bare amorphous Al₂O₃", "note": "2p3/2 of Al in AlMe3, bonded to 3 C, and to O of the surface; its sort is unchecked against measurements", "r²SCAN": 79.01, "HSE06": 78.98, "PBEsol": 78.88}, {"member": "amorphous Al₂O₃ with 7.2 F per nm²", "note": "2p3/2 of Al in AlMe3, bonded to 2 C, and to F of the surface; its own record has a doubt; its sort is unchecked against measurements", "r²SCAN": 80.66, "HSE06": 80.69, "PBEsol": 80.51}, {"member": "amorphous Al₂O₃ with 7.2 OH per nm²", "note": "2p3/2 of Al in AlMe3, bonded to 3 C, and to O of the surface; its sort is unchecked against measurements", "r²SCAN": 77.0, "HSE06": 76.92, "PBEsol": 76.91}], "agreement": {"margin": 0.1, "all methods": {"on_each_member's_sign": {"agree": 3, "disagree": 0}, "on_each_pair's_order": {"agree": 3, "disagree": 0}}, "HSE06 against r²SCAN": {"on_each_member's_sign": {"agree": 3, "disagree": 0}, "on_each_pair's_order": {"agree": 3, "disagree": 0}, "mean_difference": -0.0267, "mean_absolute_difference_as_percent_of_the_mean_size": 0.1, "mean_absolute_difference_in_changes_between_members_as_percent_of_their_mean_size": 3.0}, "PBEsol against r²SCAN": {"on_each_member's_sign": {"agree": 3, "disagree": 0}, "on_each_pair's_order": {"agree": 3, "disagree": 0}, "mean_difference": -0.123, "mean_absolute_difference_as_percent_of_the_mean_size": 0.2, "mean_absolute_difference_in_changes_between_members_as_percent_of_their_mean_size": 1.6}}}, {"quantity": "shift from free AlMe3's Al bonded to 3 C, in eV", "methods_and_checks": ["Plane-wave PAW DFT in VASP 6.6.1, as the difference of total energies with and without a core hole, corrected on a surface for the hole's periodic images. Each functional takes the same structure, which r²SCAN+rVV10 in our DFT code relaxed, mostly from a learned potential's proposal. Each element's binding energies are tied to one measured line, so the functionals' agreement on their size shows little, and it's their changes between members that test them. The runs have a frozen core, and on our test molecules r²SCAN's 2p shifts of Al, Si, P and S were on average 6 to 7% larger than all-electron PySCF's, by up to 0.6 eV, and some metals' were off by as large a share or more. A small shift whose initial- and final-state parts nearly cancel can be off by a larger one. A member with unlike atoms of an element gives the sort that its note names. Unless the quantity names an element, that atom can be of another element from one member to the next, as the one that binds comes first. Outside metals each face has its own zero, its vacuum level, so a change of binding energy between faces includes that of their potentials, and spectra wouldn't show it as it stands. Members can differ in their site and coverage, and their own records have the known errors."], "members": [{"member": "bare amorphous Al₂O₃", "note": "2p3/2 of Al in AlMe3, bonded to 3 C, and to O of the surface; counted from free AlMe3's Al bonded to 3 C; its sort is unchecked against measurements", "r²SCAN": -0.33, "HSE06": -0.32, "PBEsol": -0.43}, {"member": "amorphous Al₂O₃ with 7.2 F per nm²", "note": "2p3/2 of Al in AlMe3, bonded to 2 C, and to F of the surface; counted from free AlMe3's Al bonded to 3 C; its own record has a doubt; its sort is unchecked against measurements", "r²SCAN": 1.32, "HSE06": 1.39, "PBEsol": 1.19}, {"member": "amorphous Al₂O₃ with 7.2 OH per nm²", "note": "2p3/2 of Al in AlMe3, bonded to 3 C, and to O of the surface; counted from free AlMe3's Al bonded to 3 C; its sort is unchecked against measurements", "r²SCAN": -2.34, "HSE06": -2.38, "PBEsol": -2.41}], "agreement": {"margin": 0.1, "all methods": {"on_each_member's_sign": {"agree": 3, "disagree": 0}, "on_each_pair's_order": {"agree": 3, "disagree": 0}}, "HSE06 against r²SCAN": {"on_each_member's_sign": {"agree": 3, "disagree": 0}, "on_each_pair's_order": {"agree": 3, "disagree": 0}, "mean_difference": 0.0133, "mean_absolute_difference_as_percent_of_the_mean_size": 3.0, "mean_absolute_difference_in_changes_between_members_as_percent_of_their_mean_size": 3.0}, "PBEsol against r²SCAN": {"on_each_member's_sign": {"agree": 3, "disagree": 0}, "on_each_pair's_order": {"agree": 3, "disagree": 0}, "mean_difference": -0.1, "mean_absolute_difference_as_percent_of_the_mean_size": 7.5, "mean_absolute_difference_in_changes_between_members_as_percent_of_their_mean_size": 1.6}}}, {"quantity": "C 1s binding energy from the clean face's vacuum level, in eV", "methods_and_checks": ["Plane-wave PAW DFT in VASP 6.6.1, as the difference of total energies with and without a core hole, corrected on a surface for the hole's periodic images. Each functional takes the same structure, which r²SCAN+rVV10 in our DFT code relaxed, mostly from a learned potential's proposal. Each element's binding energies are tied to one measured line, so the functionals' agreement on their size shows little, and it's their changes between members that test them. The runs have a frozen core, and on our test molecules r²SCAN's 2p shifts of Al, Si, P and S were on average 6 to 7% larger than all-electron PySCF's, by up to 0.6 eV, and some metals' were off by as large a share or more. A small shift whose initial- and final-state parts nearly cancel can be off by a larger one. A member with unlike atoms of an element gives the sort that its note names. Unless the quantity names an element, that atom can be of another element from one member to the next, as the one that binds comes first. Outside metals each face has its own zero, its vacuum level, so a change of binding energy between faces includes that of their potentials, and spectra wouldn't show it as it stands. Members can differ in their site and coverage, and their own records have the known errors."], "members": [{"member": "bare amorphous Al₂O₃", "note": "1s of C in AlMe3, bonded to 3 H and Al, and to Al of the surface; its sort is unchecked against measurements", "r²SCAN": 289.93, "HSE06": 289.97, "PBEsol": 289.96}, {"member": "amorphous Al₂O₃ with 7.2 F per nm²", "note": "1s of C in AlMe3, bonded to 3 H, and to Al of the surface; its own record has a doubt; its sort is unchecked against measurements", "r²SCAN": 290.55, "HSE06": 290.61, "PBEsol": 290.56}, {"member": "amorphous Al₂O₃ with 7.2 OH per nm²", "note": "1s of C in AlMe3, bonded to 3 H and Al; its sort is unchecked against measurements", "r²SCAN": 287.87, "HSE06": 287.89, "PBEsol": 287.93}], "agreement": {"margin": 0.1, "all methods": {"on_each_member's_sign": {"agree": 3, "disagree": 0}, "on_each_pair's_order": {"agree": 3, "disagree": 0}}, "HSE06 against r²SCAN": {"on_each_member's_sign": {"agree": 3, "disagree": 0}, "on_each_pair's_order": {"agree": 3, "disagree": 0}, "mean_difference": 0.04, "mean_absolute_difference_as_percent_of_the_mean_size": 0.0, "mean_absolute_difference_in_changes_between_members_as_percent_of_their_mean_size": 1.5}, "PBEsol against r²SCAN": {"on_each_member's_sign": {"agree": 3, "disagree": 0}, "on_each_pair's_order": {"agree": 3, "disagree": 0}, "mean_difference": 0.0333, "mean_absolute_difference_as_percent_of_the_mean_size": 0.0, "mean_absolute_difference_in_changes_between_members_as_percent_of_their_mean_size": 1.9}}}, {"quantity": "shift from free AlMe3's C bonded to 3 H and Al, in eV", "methods_and_checks": ["Plane-wave PAW DFT in VASP 6.6.1, as the difference of total energies with and without a core hole, corrected on a surface for the hole's periodic images. Each functional takes the same structure, which r²SCAN+rVV10 in our DFT code relaxed, mostly from a learned potential's proposal. Each element's binding energies are tied to one measured line, so the functionals' agreement on their size shows little, and it's their changes between members that test them. The runs have a frozen core, and on our test molecules r²SCAN's 2p shifts of Al, Si, P and S were on average 6 to 7% larger than all-electron PySCF's, by up to 0.6 eV, and some metals' were off by as large a share or more. A small shift whose initial- and final-state parts nearly cancel can be off by a larger one. A member with unlike atoms of an element gives the sort that its note names. Unless the quantity names an element, that atom can be of another element from one member to the next, as the one that binds comes first. Outside metals each face has its own zero, its vacuum level, so a change of binding energy between faces includes that of their potentials, and spectra wouldn't show it as it stands. Members can differ in their site and coverage, and their own records have the known errors."], "members": [{"member": "bare amorphous Al₂O₃", "note": "1s of C in AlMe3, bonded to 3 H and Al, and to Al of the surface; counted from free AlMe3's C bonded to 3 H and Al; its sort is unchecked against measurements", "r²SCAN": 0.48, "HSE06": 0.49, "PBEsol": 0.42}, {"member": "amorphous Al₂O₃ with 7.2 F per nm²", "note": "1s of C in AlMe3, bonded to 3 H, and to Al of the surface; counted from free AlMe3's C bonded to 3 H and Al; its own record has a doubt; its sort is unchecked against measurements", "r²SCAN": 1.09, "HSE06": 1.13, "PBEsol": 1.02}, {"member": "amorphous Al₂O₃ with 7.2 OH per nm²", "note": "1s of C in AlMe3, bonded to 3 H and Al; counted from free AlMe3's C bonded to 3 H and Al; its sort is unchecked against measurements", "r²SCAN": -1.58, "HSE06": -1.59, "PBEsol": -1.61}], "agreement": {"margin": 0.1, "all methods": {"on_each_member's_sign": {"agree": 3, "disagree": 0}, "on_each_pair's_order": {"agree": 3, "disagree": 0}}, "HSE06 against r²SCAN": {"on_each_member's_sign": {"agree": 3, "disagree": 0}, "on_each_pair's_order": {"agree": 3, "disagree": 0}, "mean_difference": 0.0133, "mean_absolute_difference_as_percent_of_the_mean_size": 1.9, "mean_absolute_difference_in_changes_between_members_as_percent_of_their_mean_size": 1.9}, "PBEsol against r²SCAN": {"on_each_member's_sign": {"agree": 3, "disagree": 0}, "on_each_pair's_order": {"agree": 3, "disagree": 0}, "mean_difference": -0.0533, "mean_absolute_difference_as_percent_of_the_mean_size": 5.1, "mean_absolute_difference_in_changes_between_members_as_percent_of_their_mean_size": 1.5}}}, {"quantity": "shift from the substrate's own line, of a surface atom that the species has changed, in eV", "methods_and_checks": ["Plane-wave PAW DFT in VASP 6.6.1, as the difference of total energies with and without a core hole, corrected on a surface for the hole's periodic images. Each functional takes the same structure, which r²SCAN+rVV10 in our DFT code relaxed, mostly from a learned potential's proposal. Each element's binding energies are tied to one measured line, so the functionals' agreement on their size shows little, and it's their changes between members that test them. The runs have a frozen core, and on our test molecules r²SCAN's 2p shifts of Al, Si, P and S were on average 6 to 7% larger than all-electron PySCF's, by up to 0.6 eV, and some metals' were off by as large a share or more. A small shift whose initial- and final-state parts nearly cancel can be off by a larger one. A member with unlike atoms of an element gives the sort that its note names. Unless the quantity names an element, that atom can be of another element from one member to the next, as the one that binds comes first. Outside metals each face has its own zero, its vacuum level, so a change of binding energy between faces includes that of their potentials, and spectra wouldn't show it as it stands. Members can differ in their site and coverage, and their own records have the known errors."], "members": [{"member": "bare amorphous Al₂O₃", "note": "1s of surface O bonded to 2 Al, and to Al of the species; its sort is unchecked against measurements", "r²SCAN": -0.12, "HSE06": -0.12, "PBEsol": -0.1}, {"member": "amorphous Al₂O₃ with 7.2 F per nm²", "note": "2p3/2 of surface Al bonded to F and 3 O, and to C of the species; its own record has a doubt; its sort is unchecked against measurements", "r²SCAN": -0.06, "HSE06": -0.09, "PBEsol": -0.09}, {"member": "amorphous Al₂O₃ with 7.2 OH per nm²", "note": "1s of surface O bonded to H and Al, and to Al of the species; its sort is unchecked against measurements", "r²SCAN": 1.6, "HSE06": 1.58, "PBEsol": 1.51}], "agreement": {"margin": 0.1, "all methods": {"on_each_member's_sign": {"agree": 1, "disagree": 0, "too_close_to_tell": 2}, "on_each_pair's_order": {"agree": 2, "disagree": 0, "too_close_to_tell": 1}}, "HSE06 against r²SCAN": {"on_each_member's_sign": {"agree": 2, "disagree": 0, "too_close_to_tell": 1}, "on_each_pair's_order": {"agree": 2, "disagree": 0, "too_close_to_tell": 1}, "mean_difference": -0.0167, "mean_absolute_difference_as_percent_of_the_mean_size": 2.8, "mean_absolute_difference_in_changes_between_members_as_percent_of_their_mean_size": 1.7}, "PBEsol against r²SCAN": {"on_each_member's_sign": {"agree": 1, "disagree": 0, "too_close_to_tell": 2}, "on_each_pair's_order": {"agree": 2, "disagree": 0, "too_close_to_tell": 1}, "mean_difference": -0.0333, "mean_absolute_difference_as_percent_of_the_mean_size": 7.9, "mean_absolute_difference_in_changes_between_members_as_percent_of_their_mean_size": 6.4}}}]}